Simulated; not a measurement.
{"formula": "Sb2Te2Se", "space_group": "R-3m", "property": "Seebeck coefficient against doping and temperature", "of": {"carriers": "holes"}, "method": {"name": "Boltzmann equation at a constant relaxation time, on HSE06's bands with spin–orbit coupling, as our own script fitted them to its levels and r²SCAN's", "program": "The DFT code and BoltzTraP2 26.3.1", "known_error": "In our tests on five undoped semimetals at 300 K, it had the wrong sign in two, and missed the measured coefficients by 8 to 79 μV/K, while it gave another, Fe₂VAl, a false gap of about 1 eV. In our tests on 16 doped crystals with gaps under 1 eV in r²SCAN, it missed 66 measured coefficients by 20 μV/K in the median, and nine in ten by under 70. Our checks add no k-points between the lines that a note describes, so a value can occasionally be off by several times what they show, above all where many bands cross near an edge, as in a supercell. The valence and conduction bands come so close near the Fermi level that the interpolation may not follow them, which our checks wouldn't show. That can put the mean conductivities about 10% off, the first set's mean coefficients about 10% or 10 μV/K, whichever is more, and the other values perhaps further."}, "notes": ["The undoped values hang on the gap, and the coefficient above all on the assumption that electrons and holes have the same relaxation time.", "Each mass is that of one parabolic band with as many holes and the same conductivity or Seebeck coefficient. Those are of the holes alone, and count the undoped crystal's own among them.", "The values without an axis are for grains of all orientations side by side.", "While one sign of carrier conducts, the coefficient depends on how the relaxation time changes with energy, and not on its length. The second set of values has scattering in proportion to the density of states, which in doped crystals missed measurements by more, nearly always falling short, and sometimes had the wrong sign.", "Doping only moves the Fermi level in the static crystal's bands, which is crude at 10²¹ per cm³. Phonon drag and polarons are left out, and whether the crystal can be so doped or so heated isn't calculated.", "The remaining notes are on the crystal's structure and ground state.", "The ground state's two gaps alone don't show whether spin–orbit coupling has inverted the bands.", "Without spin–orbit coupling, a narrow gap in r²SCAN+rVV10 of a compound of Sb, Te, Hg or Tl can be too wide as well as too narrow.", "With spin–orbit coupling a gap in r²SCAN+rVV10 is usually too narrow, unless the bands are inverted, so it needn't be nearer the real one than the gap without."], "caution": "Some of these results are doubtful; see the notes after them.", "structure": {"cell": {"a": 4.199, "c": 30.501}, "sites": [["Sb", "6c", 0, 0, 0.3919], ["Te", "6c", 0, 0, 0.218], ["Se", "3a", 0, 0, 0]], "relaxed_in": "r²SCAN+rVV10", "starting_structure": "a measured one from the Crystallography Open Database"}, "values": {"net_doping_per_cm3": [1e+18, 1e+19, 1e+20, 1e+21], "seebeck_coefficient_microvolt_per_K": {"300 K": [147, 93, 114, null], "600 K": [88, 226, 180, null], "900 K": [25, 211, 231, 100]}, "seebeck_coefficient_with_scattering_by_density_of_states_microvolt_per_K": {"300 K": [16, -1, -23, null], "600 K": [-10, 0, -13, null], "900 K": [-20, -12, -9, 6]}, "seebeck_coefficient_by_axis_microvolt_per_K": {"a": {"300 K": [145, 95, 110, null], "600 K": [60, 224, 178, null], "900 K": [-9, 187, 230, 102]}, "c": {"300 K": [null, 89, 125, null], "600 K": [209, 234, 188, null], "900 K": [215, 302, 237, 97]}}, "conductivity_over_relaxation_time_1e18_per_ohm_m_s": {"300 K": [0.3, 1.6, 12, null], "600 K": [0.45, 1.5, 11, null], "900 K": [1.3, 1.7, 9.6, 68]}, "conductivity_over_relaxation_time_by_axis_1e18_per_ohm_m_s": {"a": {"300 K": [0.35, 1.9, 14, null], "600 K": [0.55, 1.7, 12, null], "900 K": [1.7, 2.0, 11, 77]}, "c": {"300 K": [0.21, 1.2, 8.0, null], "600 K": [0.25, 1.0, 7.7, null], "900 K": [0.61, 1.0, 6.9, 50]}}, "undoped_seebeck_coefficient_microvolt_per_K": {"300 K": -28, "600 K": -21, "900 K": -3}, "undoped_seebeck_coefficient_with_scattering_by_density_of_states_microvolt_per_K": {"300 K": -19, "600 K": -20, "900 K": -21}, "undoped_seebeck_coefficient_by_axis_microvolt_per_K": {"a": {"300 K": null, "600 K": -51, "900 K": -36}, "c": {"300 K": null, "600 K": 141, "900 K": 194}}, "undoped_conductivity_over_relaxation_time_1e18_per_ohm_m_s": {"300 K": null, "600 K": 0.44, "900 K": 1.3}, "undoped_conductivity_over_relaxation_time_by_axis_1e18_per_ohm_m_s": {"a": {"300 K": null, "600 K": 0.56, "900 K": 1.7}, "c": {"300 K": null, "600 K": 0.2, "900 K": 0.58}}, "undoped_carriers_of_each_sign_per_cm3": {"300 K": 1e+17, "600 K": 1e+18, "900 K": 4.8e+18}, "fermi_level_below_the_valence_band_top_eV": {"300 K": [0.06, 0.17, 0.33, null], "600 K": [0.0, 0.12, 0.28, null], "900 K": [-0.03, 0.04, 0.23, 0.49]}, "conductivity_mass_in_electron_masses": {"300 K": [0.096, 0.17, 0.24, null], "600 K": [0.16, 0.2, 0.26, null], "900 K": [0.24, 0.25, 0.3, 0.42]}, "seebeck_mass_in_electron_masses": {"300 K": [0.064, 0.15, 0.91, null], "600 K": [0.18, 0.31, 0.87, null], "900 K": [0.52, 0.58, 0.92, 1.2]}, "highest_power_factor_over_relaxation_time_1e10_W_per_m_K2_s": {"300 K": 19, "600 K": 47, "900 K": 77}, "doping_at_that_power_factor_per_cm3": {"300 K": 2e+20, "600 K": 3e+20, "900 K": 5e+20}, "seebeck_coefficient_at_that_power_factor_microvolt_per_K": {"300 K": 93, "600 K": 127, "900 K": 144}, "with_a_coefficient_of_at_least_100_microvolt_per_K": {"highest_power_factor_over_relaxation_time_1e10_W_per_m_K2_s": {"300 K": 19}, "doping_at_that_power_factor_per_cm3": {"300 K": 2e+20}, "seebeck_coefficient_at_that_power_factor_microvolt_per_K": {"300 K": 100}}, "gap_of_these_bands_eV": 0.03}, "ground_state": {"method": "r²SCAN+rVV10", "program": "dft", "energy_above_hull_meV_per_atom": 0, "magnetic_order": "none"}, "notes_on_the_results": {"notes": ["The bands are r²SCAN's, corrected by a fit to HSE06's own levels at 38 k-points. Near the edges the fit misses a point that is left out of it by about 4 meV, on average.", "The bands have a gap of 0.03 eV, against a gap of 0.07 eV in r²SCAN with spin–orbit coupling. A narrow gap or an overlap can change much with the method, and these results with it.", "Within 0.3 eV of their top, the valence bands have maxima at Γ (one valley).", "The sums count the calculated bands' states within 1.2 eV of the band edges, with BoltzTraP2's limit on the Fermi function's argument (fd._FD_XMAX) set to 60. For the second set, our script finds the mean squared velocity at each energy in bins of 0.005 meV, on up to eight randomly shifted k-meshes.", "BoltzTraP2 interpolated the bands from 728 k-points that symmetry leaves distinct, and misses further points near the edges by about 1 meV. The crystal's lattice planes lie up to 10.2 Å apart, so each k-point near a band edge was put on a line of 16 across the zone, at right angles to those planes. As a check, the sums were repeated with lines of half as many, and with a Fourier series that is smoother from one line to the next, and on a coarser mesh of the interpolated bands, each time with other random shifts. That changes the given tables of Seebeck coefficients and conductivities by 5% or less, with a coefficient's size taken as at least 86 μV/K and at most 500. Any that it changes by over 5%, or doesn't give, is null, as is an axis's coefficient wherever its conductivity is. So is any mass or power factor that rests on one, or itself changes by over 10%, or whose best doping isn't settled.", "The undoped crystal's own electrons and holes change the coefficient by 10 μV/K or more up to 10¹⁹ per cm³ at 600 K and up to 10¹⁹ at 900 K, and the second set's often at heavier doping and lower temperature too. Those values hang on the gap, and on giving electrons and holes the same relaxation time.", "A Seebeck coefficient is also null where the Fermi level would lie over 0.5 eV beyond the gap, which wasn't calculated.", "The highest power factor is sought among the dopings of 10¹⁷ to 10²¹ per cm³ that give the coefficient the carriers' own sign, and leave the Fermi level within 0.5 eV of the gap. At 300 K its coefficient is under 100 μV/K in size, so the carriers' own conduction of heat would leave a poor thermoelectric.", "The remaining notes are on the crystal's structure and ground state.", "Learned potentials relaxed some other structures of this formula and put them higher, and DFT didn't calculate them, so one may still be lower."]}, "run_times": {"this_property": ["r²SCAN single point, 2 runs (5 atoms): 5 s (100 k-points) and 5 s (338 k-points) on 4 vCPUs (AMD EPYC).", "r²SCAN single point with band energies, 3 runs (5 atoms, 169 k-points): from 4 s (bands at 3 k-points) to 8 s (bands at 88 k-points) on 4 vCPUs (AMD EPYC), summing to 16 s.", "r²SCAN+SOC single point with band energies, 7 runs (5 atoms, 121 k-points): from 14 s (bands at 42 k-points) to 1.7 min (bands at 151 k-points) on 16 vCPUs, summing to 7.2 min.", "r²SCAN+SOC single point with band energies, 2 runs (5 atoms, 121 k-points): 26 s (bands at 8 k-points) and 93 s (bands at 12 k-points) on 4 vCPUs (Intel Xeon).", "Gaussian-process model of a hybrid's correction to the bands, 3 runs: 1 to 2 s each on 4 vCPUs (AMD EPYC), summing to 4 s.", "HSE06+SOC single point with band energies, 2 runs (5 atoms, 49 k-points, light settings): 2.8 min (bands at 12 k-points) and 5.3 min (bands at 18 k-points) on 16 vCPUs (AMD EPYC).", "BoltzTraP2, band interpolation and Boltzmann transport, 4 runs (5 atoms, 5 bands): from 25 s to 53 s (both of those: 728 irreducible k-points) on 4 vCPUs (AMD EPYC), summing to 2.6 min.", "BoltzTraP2, band interpolation and search for valleys (5 atoms, 5 bands, 129 irreducible k-points): 11 s on 4 vCPUs (AMD EPYC).", "Together these used 4.4 vCPU-hours."]}}